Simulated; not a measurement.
{"formula": "Ag2S2O7", "space_group": "P-1", "property": "quasiparticle band gap", "method": {"name": "G₀W₀ from r²SCAN with the DFT code's correction for the incomplete basis, without phonons or spin–orbit coupling, but for the values that name the coupling", "program": "The DFT code, with the basis correction from", "known_error": "In our tests on 29 compounds of Ag, G₀W₀ from r²SCAN with the basis correction and the self-energy's diagonal alone missed 16 measured band gaps by 0.2 eV on average (by 7% in the median) and by 0.4 at worst, and was too wide in 4 and too narrow in 12. It lay from 0.27 eV below to 0.70 eV above the 13 measured optical gaps, which excitons can lower, and differed from them by 9% in the median. Spin–orbit coupling was included in those tests."}, "notes": ["For the gap with spin–orbit coupling, each band edge is moved as the coupling moves it in r²SCAN.", "Excitons absorb light below this gap: by some tens of meV in a covalent semiconductor, by up to several tenths of an eV in an oxide, and by 1 to 4 eV where molecular ions or separate groups, such as NO₂⁻ or VO₄³⁻, hold them.", "Coordinates of k are in the reciprocal axes of the conventional cell."], "structure": {"cell": {"a": 6.783, "b": 6.818, "c": 6.924, "alpha": 87.13, "beta": 63.37, "gamma": 85.08}, "sites": [["Ag", "2i", 0.2022, 0.3806, 0.2889], ["Ag", "2i", 0.205, 0.8697, 0.9328], ["S", "2i", 0.2895, 0.3759, 0.777], ["S", "2i", 0.3012, 0.8766, 0.3793], ["O", "2i", 0.1431, 0.9025, 0.6031], ["O", "2i", 0.1612, 0.4405, 0.663], ["O", "2i", 0.1804, 0.2393, 0.9578], ["O", "2i", 0.2374, 0.7498, 0.2573], ["O", "2i", 0.3836, 0.5313, 0.8376], ["O", "2i", 0.3941, 0.0557, 0.2632], ["O", "2i", 0.4931, 0.2481, 0.5909]], "relaxed_in": "r²SCAN", "starting_structure": "a calculated one from the Materials Project"}, "values": {"band_gap_eV": 5.89, "gap_type": "indirect", "valence_top_at": "zone-boundary point k = (0.5, 0, 0.5)", "conduction_bottom_at": "Γ", "least_direct_gap_eV": 6.13, "least_direct_gap_at": "Γ", "numerical_error_eV": 0.31, "quasiparticle_weight_at_valence_top": 0.8, "quasiparticle_weight_at_conduction_bottom": 0.85, "gap_between_the_same_states_in_r²SCAN_eV": 2.99, "gap_between_the_same_states_with_bare_exchange_eV": null, "band_gap_with_spin_orbit_eV": 5.83, "least_direct_gap_with_spin_orbit_eV": 6.06}, "ground_state": {"method": "r²SCAN", "program": "dft", "energy_above_hull_meV_per_atom": 0, "band_gap_eV": 2.99, "magnetic_order": "none"}, "notes_on_the_results": {"notes": ["On 27 k-points, with the screening and the empty bands cut off at 100 eV, G₀W₀'s gap is an unconverged 5.11 eV between the final edge states. Extrapolating the mesh, from 8 and 27 points, changes that by 0.00 eV. The DFT code's own correction for the incomplete basis, taken from two further runs on that finer mesh, one without it and one with it and with the program's own choice of bands and screening cutoff, changes it by +0.78 eV. An edge lies between the mesh's points, where the correction is interpolated. The numerical error is about ±0.31 eV, mostly from the basis. The basis's share of that error isn't measured for this crystal, but is taken as 40% of the correction, and at least 0.25 eV.", "An edge lies at a k-point that only the coarser mesh has, so the gap with bare exchange isn't given.", "The compact d levels of Ag converge very slowly with the basis in GW, so where they form a band edge, the gap rests on the DFT code's correction for that basis, and may be off by a few tenths of an eV.", "As is usual, this G₀W₀ takes only the self-energy's diagonal, and linearises the quasiparticle equation. The weights Z are from the runs without the basis correction.", "The DFT code gives the quasiparticle levels and their correction for the basis, and our own scripts extrapolate them in k-points and interpolate them onto a denser mesh of k-points."]}, "run_times": {"this_property": ["G₀W₀@r²SCAN quasiparticle energies with their ground state (22 atoms, 2×2×2 k-mesh, 739 bands, 100 eV screening cutoff): 49 s on 4 vCPUs (AMD EPYC).", "G₀W₀@r²SCAN quasiparticle energies with their ground state (22 atoms, 3×3×3 k-mesh, 739 bands, 100 eV screening cutoff): 31 s on 60 vCPUs (Intel Xeon).", "r²SCAN single point with band energies (22 atoms, 36 k-points, bands at 14 k-points): 6 s on 16 vCPUs (AMD EPYC).", "G₀W₀@r²SCAN quasiparticle energies without the basis correction, with their ground state (22 atoms, 3×3×3 k-mesh, 739 bands, 100 eV screening cutoff): 3.3 min on 4 vCPUs (Intel Xeon).", "G₀W₀@r²SCAN quasiparticle energies with the basis correction, with their ground state (22 atoms, 3×3×3 k-mesh, 474 bands, 100 eV screening cutoff): 3.7 min on 4 vCPUs (Intel Xeon).", "r²SCAN+SOC single point with band energies (22 atoms, 36 k-points, with a search for the band edges over many further k-points): 23 s on 16 vCPUs (AMD EPYC).", "Together these used 70 vCPU-minutes."]}}